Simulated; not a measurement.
{"formula": "Ti4V3Cr5", "space_group": "Amm2", "property": "a calculation that gave no result", "of": {"calculation": "magnetocrystalline anisotropy", "settings": {"functional": "r2SCAN", "self-consistent": false}}, "method": {"name": "magnetocrystalline anisotropy, for the crystal as relaxed in r²SCAN", "program": "dft"}, "notes": ["The remaining notes are on the crystal's structure and ground state.", "r²SCAN puts the magnetic metals Cr, Fe and Co too low in energy beside many of their compounds, so one that has been made can seem unstable, most of all where that element is among its competing phases."], "caution": "The crystal's structure or ground state is in some doubt; see the notes after the results.", "structure": {"cell": {"a": 7.986, "b": 4.87, "c": 8.55}, "sites": [["Ti", "4c", 0.1916, 0, 0], ["Ti", "4c", 0.316, 0, 0.3321], ["V", "2a", 0, 0, 0.4927], ["V", "4c", 0.2534, 0, 0.6676], ["Cr", "2b", 0.5, 0, 0.8385], ["Cr", "4d", 0, 0.2444, 0.2502], ["Cr", "4e", 0.5, 0.2428, 0.0804]], "relaxed_in": "r²SCAN", "starting_structure": "a guess, made by putting other elements into another crystal's structure, and relaxing or resizing it with learned potentials"}, "ground_state": {"method": "r²SCAN", "program": "dft", "energy_above_hull_meV_per_atom": 87, "magnetic_order": "antiferromagnetic", "kind_of_order_is_decided_in_this_method": false}, "notes_on_the_results": {"notes": ["The anisotropy is not settled, since spin–orbit coupling cants the spins or mixes the levels too strongly for second variation to hold. Second variation gives K = 3.14 MJ/m³, which isn't given as a value. Spin–orbit coupling is added to the collinear state by second variation. In r²SCAN the spin moments within atomic spheres are Cr2 ±0.98, Cr3 ±0.52 μB. The finest k-mesh has 2,048 points, with 99 empty bands and a smearing of 0.1 eV.", "The remaining notes are on the crystal's structure and ground state.", "The magnetic order is undecided, since the lowest states are too close to rank with confidence. DFT often gives a metal weak moments that the real one lacks, so this one's may not be real."]}, "run_times": {"this_calculation": ["r²SCAN single point with force-theorem magnetic anisotropy, 2 runs (12 atoms, 256 k-points, spin-polarised): 2.8 min and 6.5 min (2,048-point k-mesh for the non-self-consistent bands) on 16 vCPUs (AMD EPYC).", "pymatgen, Ewald sums of magnetic dipoles: 1 s on 4 vCPUs (AMD EPYC).", "Together these used 2.5 vCPU-hours."]}}